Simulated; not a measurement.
{"formula": "Ba3CaGe2O6", "space_group": "P-3m1", "property": "spin–orbit splittings at the band edges", "method": {"name": "r²SCAN with spin–orbit coupling", "program": "dft", "known_error": "In our tests on 11 semiconductors with no atom heavier than tellurium, r²SCAN's split-off energies were typically 5% under the measured ones (in Carrier and Wei, arXiv:cond-mat/0403409), while its gaps are usually too narrow, and its spin splittings have had only one test against measurement (Sakano et al., arXiv:1205.3005)."}, "notes": ["The bands, and so the gap, were made self-consistent with spin–orbit coupling, with no atom moved.", "The crystal has an inversion, which with time reversal keeps every level twofold, so no band's spins are split.", "The remaining notes are on the crystal's structure and ground state.", "The gap in r²SCAN is typically 20 to 30% too narrow, by our tests."], "structure": {"cell": {"a": 5.935, "c": 6.988}, "sites": [["Ba", "1a", 0, 0, 0], ["Ba", "2d", "1/3", "2/3", 0.357], ["Ca", "1b", 0, 0, 0.5], ["Ge", "2d", "1/3", "2/3", 0.8306], ["O", "6i", 0.1782, 0.8218, 0.6976]], "relaxed_in": "r²SCAN", "starting_structure": "a guess, made by putting other elements into another crystal's structure, and relaxing or resizing it with learned potentials"}, "values": {"r²SCAN_gap_without_the_coupling_eV": 2.49, "r²SCAN_gap_with_the_coupling_eV": 2.49, "valence_top_at": "Γ", "conduction_bottom_at": "A", "valence_spin_splitting_meV": 0, "valence_spin_splitting_coefficient_α_eV_Å": 0, "conduction_spin_splitting_meV": 0, "conduction_spin_splitting_coefficient_α_eV_Å": 0}, "ground_state": {"method": "r²SCAN", "program": "dft", "energy_above_hull_meV_per_atom": 0, "magnetic_order": "none"}, "notes_on_the_results": {"notes": ["Without the coupling, neither edge is a threefold level that lies clear of the other bands, so no split-off energy is given."]}, "run_times": {"this_property": ["r²SCAN+SOC single point with band energies (12 atoms, 4×4×4 k-mesh, with a search for the band edges over many further k-points): 11 s on 16 vCPUs (AMD EPYC)."]}}